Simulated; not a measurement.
{"formula": "CaHCl", "space_group": "P4/nmm", "property": "quasiparticle band gap", "method": {"name": "G₀W₀ from r²SCAN, without phonons or spin–orbit coupling", "program": "dft", "known_error": "In our tests on 44 semiconductors without heavy atoms, none an oxide, G₀W₀ from r²SCAN missed the measured band gap by 0.15 eV on average, and was more often too wide."}, "notes": ["Excitons absorb light below this gap: in our calculations on halides by 0.1 eV in a network with a narrow gap, as in PbI₂, and by 0.5 to 2.3 eV where the gap is wide or the complexes are separate, as in NaCl, LiF and Cs₂TiBr₆.", "The DFT code gives the quasiparticle levels, and our own scripts extrapolate them in plane waves and k-points and interpolate them onto a denser mesh of k-points."], "caution": "Some of these results are doubtful; see the notes after them.", "values": {"band_gap_eV": 6.45, "gap_type": "direct, or nearly so", "valence_top_at": "Z", "conduction_bottom_at": "Z", "least_direct_gap_eV": 6.45, "numerical_error_eV": 0.06, "quasiparticle_weight_at_valence_top": 0.8, "quasiparticle_weight_at_conduction_bottom": 0.83, "gap_between_the_same_states_in_r²SCAN_eV": 4.25, "gap_between_the_same_states_with_bare_exchange_eV": 12.2}, "structure": {"origin_choice": 2, "cell": {"a": 3.806, "c": 6.914}, "sites": [["Ca", "2c", 0.25, 0.25, 0.1914], ["H", "2a", 0.75, 0.25, 0], ["Cl", "2c", 0.25, 0.25, 0.6532]], "relaxed_in": "r²SCAN", "starting_structure": "a calculated one from the Materials Project"}, "ground_state": {"method": "r²SCAN", "program": "dft", "energy_above_hull_meV_per_atom": 0, "band_gap_eV": 4.25, "magnetic_order": "none"}, "notes_on_the_results": {"notes": ["Other k-points, in another valley or along a flat band, lie so near an edge in energy that whether the gap is direct is too close to tell. Taken at face value, the valence band is 0.02 eV lower at Γ than at Z.", "On 64 k-points, with the screening and the empty bands cut off at 100 eV, G₀W₀'s gap is an unconverged 6.52 eV. Extrapolating the mesh, from 32 and 64 points, changes that by 0.00 eV. Extrapolating the basis, by runs with harder PAW files and cutoffs of up to 400 eV on a coarser mesh, and by a remainder that is fitted to higher cutoffs in small cells, changes it by −0.07 eV. The numerical error is about ±0.06 eV, mostly from the basis."]}, "run_times": {"this_property": ["G₀W₀@r²SCAN quasiparticle energies with their ground state, 6 runs (6 atoms): from 4 s (4 k-points, 245 bands, 100 eV screening cutoff) to 42 s (4 k-points, 1,837 bands, 400 eV screening cutoff) on 4 vCPUs, summing to 91 s.", "r²SCAN single point with band energies (6 atoms, 100 k-points, bands at 11 k-points): 5 s on 4 vCPUs (Intel Xeon).", "Together these used 6.4 vCPU-minutes."]}}